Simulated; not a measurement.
{"formula": "IrGa3", "space_group": "P4_2/mnm", "property": "electronic permittivity and Born charges", "method": {"name": "HSE06 perturbation theory, with the ions held, on the structure from r²SCAN", "program": "dft", "known_error": "In our tests of HSE06 on 19 crystals without moments, the electronic permittivity was typically 2% from the measured one, and at worst 35% too low."}, "notes": ["The remaining notes are on the crystal's structure and ground state.", "In an intermetallic compound, boride, carbide or silicide of a transition metal, the gap in r²SCAN can be too wide as well as too narrow.", "With spin–orbit coupling a gap in r²SCAN is usually too narrow, so it needn't be nearer the real one than the gap without."], "caution": "Some of these results are doubtful; see the notes after them.", "values": {"electronic_permittivity": null, "refractive_index": null, "principal_refractive_indices": null, "birefringence": null, "reflectance_below_the_gap": null, "electronic_polarisability_Å3_per_formula_unit": null, "electronic_permittivity_tensor": null, "born_charges_e": null}, "structure": {"cell": {"a": 6.519, "c": 6.61}, "sites": [["Ir", "4f", 0.1603, 0.1603, 0], ["Ga", "4c", 0, 0.5, 0], ["Ga", "8j", 0.3623, 0.3623, 0.2414]], "relaxed_in": "r²SCAN", "starting_structure": "a calculated one from the Materials Project"}, "ground_state": {"method": "r²SCAN", "program": "dft", "energy_above_hull_meV_per_atom": 31, "magnetic_order": "none"}, "notes_on_the_results": {"notes": ["The numbers that follow are only as calculated, and are too unsure to count as results. The response to a field didn't converge with the k-points of our usual mesh, and no finer one was run.", "Electronic permittivity ε∞, with the ions held: 24.29 in the plane of a and b and 32.10 along c, with a mean of 26.90. Well below the gap and above the vibrations, the mean gives a refractive index of 5.186, and the birefringence is 0.737, with the higher index for a field along c.", "Born charges in e, as means over directions: Ir −8.23 (principal values −11.05, −9.60 and −4.02), Ga1 +3.42 (principal values +2.56, +3.29 and +4.40), Ga2 +2.41 (principal values +1.72, +1.94 and +3.55).", "Where the gap without exact exchange is narrow or closed, as it is here, HSE06's electronic permittivity can be far off.", "Spin–orbit coupling closes the gap in r²SCAN, so these values, which leave it out, may be far off.", "The structure's stability wasn't tested in HSE06. In r²SCAN a vibration at Γ is imaginary, at 27i cm⁻¹.", "The remaining notes are on the crystal's structure and ground state.", "Another structure of this formula, one built by analogy with a form of IrIn₃, in space group Pnma, lies 23 meV per atom below the crystal."]}, "run_times": {"this_property": ["HSE06 single point (16 atoms, 36 k-points): 24 s on 16 vCPUs (AMD EPYC).", "HSE06 DFPT permittivity and Born charges with their ground state (16 atoms, 36 k-points): 19 min on 32 vCPUs (AMD EPYC).", "Together these used 10 vCPU-hours."]}}